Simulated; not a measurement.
{"formula": "SrPt4Bi", "space_group": "F-43m", "property": "Bader charges", "method": {"name": "r²SCAN, with Bader's analysis of the density", "program": "our DFT code", "known_error": "In our tests on over 100 crystals, our DFT code's and VASP's mean charges of an element differed by 0.01 e in the median, and by about 0.3 e at most, in perchlorates, where our DFT code's match a calculation with all the electrons."}, "notes": ["A Bader charge is not an oxidation state: in a salt it's usually smaller, and in an alloy it also counts how the atoms share the space.", "Our own script averages the atoms' charges, and gives any maximum of the density on a bond between two like atoms of a non-metal or metalloid to those atoms.", "Electrons between the atoms, as in an electride, count as an atom's unless the density has a maximum there.", "The values leave out spin–orbit coupling."], "caution": "The crystal's structure or ground state is in some doubt; see the notes after the results.", "values": {"mean_charges_e": {"Sr": 1.38, "Pt": -0.51, "Bi": 0.67}, "mean_basin_volumes_Å3": {"Sr": 15.7, "Pt": 19.7, "Bi": 22.2}}, "structure": {"cell": {"a": 7.755}, "sites": [["Sr", "4a", 0, 0, 0], ["Pt", "16e", 0.6248, 0.6248, 0.6248], ["Bi", "4c", 0.25, 0.25, 0.25]], "relaxed_in": "r²SCAN", "starting_structure": "a calculated one from the Alexandria database"}, "ground_state": {"method": "r²SCAN", "program": "our DFT code", "energy_above_hull_meV_per_atom": 101, "magnetic_order": "none"}, "notes_on_the_results": {"notes": ["The remaining notes are on the crystal's structure and ground state.", "Spin–orbit coupling takes the ground state's density of states at the Fermi level from 0.78 to 0.57 per eV per atom. So large a change may come from a sharp peak, and is then unreliable."]}, "run_times": {"this_property": ["Our DFT code, r²SCAN single point with Bader charges (6 atoms, 9×9×9 k-mesh): 12 s on 4 vCPUs (Intel Xeon)."]}}